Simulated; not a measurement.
{"material": "amorphous SiO₂/largely crystalline HfO₂ with an oxide layer of 75% Ti and 25% Pm", "family": "dipole layers between amorphous silica and largely crystalline hafnia", "design": {"dopant": "Ti", "codopant": "Pm", "share": 25}, "added_cations_1e14_per_cm2": {"Pm": 1.81, "Ti": 5.44}, "method": "Learned potentials made this structure. NEP89 quenched the two films, and PET-MAD relaxed them, and then, with every mass set to 25 u, melted the middle of the stack at 5000 K, held it at 3200 K for 4.5 ps, cooled it to 1400 K in 9 ps and then to 100 K, and relaxed it. r²SCAN in our DFT code at 500 eV (PAW, Γ point, dipole correction) then relaxed it for up to 12 steps, towards 0.12 eV/Å. Atoms tagged 0 stayed where the potentials put them, and those tagged 2 moved as one body. The undoped stacks' and crystalline oxides' values were calculated beforehand in our DFT code, with the same PAW files. A threshold shift is the vacuum step of a blank, which is the same stack with a layer of HfO₂, less this stack's. The learned potential is poor for open 4f shells, so it melted La in place of Pm, and only the DFT relaxation tells the two apart. There Pm is trivalent, with its 4f electrons held in the core, so their levels are left out of the gap.", "check_against_measurements": "This method missed its check: for six elements, differences between mean shifts were 0.32 V off, where 0.25 was allowed and predicting no change gives 0.44. That supports a large change's direction, and not its size. The other quantities are unchecked. No measured shift was compared for Pm. Measured with Ti alone, in other stacks: about +0.25 V for 1 nm of its oxide (Maeng et al., Applied Physics Letters 96, 082905, 2010).", "limits": "There is no silicon channel, gate metal or fixed charge, and the layer was put at the interface by hand. The potentials have no explicit long-range electrostatics. PET-MAD's energies favour large dipoles more than r²SCAN's do, so it probably exaggerates differences between layers. The slab's free faces can set its gap. The melt's height is fixed by an assumed volume for each oxide, which the added thickness mostly repeats.", "note": "This is one small glass. Its step scatters from glass to glass by 0.6 to 1.2 V, depending on the layer, so only the mean of many is a prediction. A state's shares are as our DFT code divides it among the atoms, and another division would give other shares.", "caution": "Some of these results are doubtful; see the notes after them.", "zero_of_the_shifts": "The blank only adds HfO₂ to HfO₂, which should shift nothing, yet its vacuum step lies 0.26 ± 0.05 V from that of the stack with no layer, for an unknown cause. So the zero of these shifts is unsure by about that much, and those from the blank were mostly more negative than the measured ones. This layer's mean shift is negative from the blank and positive from the stack with no layer, so the calculation doesn't show which way it moves a threshold.", "threshold_shift_of_all_cells_V": {"mean": -0.133, "standard_error": 0.073, "cells": 127, "mean_from_the_stack_with_no_layer": 0.135}, "r2SCAN": {"vacuum_step_hafnia_less_silica_eV": -0.965, "slab_gap_eV": 3.152, "highest_filled_state_shares": {"O": 0.95, "Si": 0.0, "Hf": 0.05, "Ti": 0.0, "Pm": 0.0}, "lowest_empty_state_shares": {"O": 0.2, "Si": 0.01, "Hf": 0.02, "Ti": 0.77, "Pm": 0.0}, "threshold_shift_V": -0.452, "largest_force_left_eV_per_angstrom": 0.318, "dopants": {"Pm": {"effective_coordination_number": 5.8, "oxygen_bond_angstrom": 2.397, "share_of_its_oxygens_on_Si": 0.77, "share_of_its_oxygens_on_Hf": 0.38}, "Ti": {"effective_coordination_number": 4.4, "oxygen_bond_angstrom": 1.883, "share_of_its_oxygens_on_Si": 0.46, "share_of_its_oxygens_on_Hf": 0.46}}, "Si_O_Si_bridges": 40, "oxygens_on_one_Si": 17, "O_O_bonds": 0}, "structure_from_the_learned_potentials": {"cell_angstrom": [10.5, 10.5, 29.0], "elements": "O O O O O O Si O O O O O Si Si O O Si O O Si O O Si Si O O O Si O Si Si O O O O O Si O O O Si O O Si Si Si O Si Si Si Si Si O O Si Si O O O O O Si O O Si O O O O O O O Hf O Hf Hf O Hf Hf Hf O Hf O O O O O O O Hf Hf O Hf Hf O O O O Hf O O O Hf O O O O Hf O O O O O Hf O O O Hf Hf Hf O Hf O O O Hf Hf O O O O O O O O O O Hf Hf O O O Hf O Ti Ti O O O Ti O O O O O O Pm O Ti O O Ti O O Pm O Ti", "tags": "11011101000011110100001111110101011001101010001011111001111110011000000121112121222212212121211121221121211211122111211112222122112212222121112211111111111111111111111", "positions_angstrom": [[8.304, 3.742, 11.466], [6.066, 8.313, 14.566], [5.738, 10.232, 6.359], [2.659, 7.589, 11.839], [2.853, 4.113, 12.092], [4.613, 2.571, 12.717], [6.43, 6.566, 7.587], [0.248, 8.37, 11.676], [1.25, 0.537, 7.472], [0.655, 1.933, 5.351], [3.642, 8.702, 6.797], [6.142, 5.999, 9.109], [5.174, 3.746, 16.326], [5.067, 6.707, 10.119], [10.044, 1.37, 9.165], [6.8, 1.57, 11.779], [0.728, 7.141, 7.988], [2.257, 1.74, 9.513], [9.621, 7.134, 5.441], [8.644, 1.46, 8.326], [10.139, 5.967, 7.745], [3.02, 0.403, 5.679], [4.597, 4.134, 11.994], [9.496, 7.333, 11.465], [8.188, 7.299, 12.566], [7.646, 2.37, 9.311], [4.455, 0.674, 10.798], [1.786, 2.912, 12.548], [0.461, 9.756, 5.246], [7.351, 8.328, 11.51], [0.999, 1.764, 8.508], [4.293, 5.663, 11.072], [2.16, 6.698, 7.335], [1.086, 7.393, 9.541], [6.552, 3.399, 15.495], [4.944, 6.432, 6.872], [1.363, 0.512, 5.855], [5.765, 3.721, 10.84], [8.494, 8.018, 10.342], [7.773, 0.113, 8.1], [3.27, 0.446, 9.7], [8.379, 9.39, 5.929], [9.167, 4.867, 13.706], [7.14, 9.61, 6.986], [4.124, 10.233, 6.736], [3.674, 7.267, 7.508], [7.523, 9.762, 12.2], [10.28, 2.947, 6.336], [1.649, 8.289, 10.773], [10.203, 8.886, 15.29], [5.796, 9.876, 14.704], [7.146, 2.862, 10.78], [0.333, 3.446, 12.077], [0.056, 8.493, 7.392], [9.87, 8.713, 5.94], [5.223, 1.202, 12.136], [1.383, 5.773, 13.736], [9.752, 7.342, 15.06], [4.882, 5.132, 13.311], [2.027, 1.366, 12.145], [5.258, 5.384, 16.484], [9.252, 5.818, 6.389], [8.962, 2.128, 6.874], [5.876, 7.828, 11.045], [9.573, 4.434, 12.168], [9.746, 4.379, 5.745], [3.961, 7.389, 9.103], [6.796, 8.162, 7.65], [7.65, 5.815, 6.794], [4.055, 0.388, 8.23], [0.745, 3.134, 7.652], [2.351, 9.653, 10.178], [5.164, 6.663, 22.224], [7.352, 4.477, 18.821], [1.885, 0.375, 18.174], [8.629, 5.814, 18.182], [5.163, 2.779, 23.697], [6.87, 8.31, 19.496], [3.413, 4.075, 23.327], [2.741, 7.581, 16.202], [1.664, 2.779, 23.7], [6.914, 9.326, 23.325], [10.414, 0.296, 21.939], [6.913, 2.825, 21.743], [0.143, 3.856, 15.674], [5.166, 8.031, 23.695], [5.163, 10.471, 23.749], [8.758, 2.134, 16.806], [3.411, 2.824, 21.742], [1.446, 5.458, 18.42], [3.413, 9.325, 23.325], [5.002, 9.404, 19.344], [6.911, 4.075, 23.327], [10.469, 2.619, 19.524], [5.243, 4.13, 20.219], [3.166, 4.767, 19.149], [3.413, 0.297, 21.935], [1.72, 1.124, 16.222], [8.661, 6.661, 22.225], [10.417, 8.075, 21.738], [1.55, 9.42, 19.66], [8.613, 1.923, 19.994], [10.414, 9.323, 23.326], [1.78, 1.763, 20.061], [3.414, 5.548, 21.938], [10.172, 4.574, 19.043], [5.158, 1.58, 20.196], [1.663, 6.661, 22.223], [7.216, 0.166, 14.859], [9.853, 9.937, 14.058], [6.849, 6.869, 18.124], [8.664, 8.03, 23.696], [8.663, 10.472, 23.754], [6.716, 2.778, 19.615], [1.358, 8.849, 15.334], [1.549, 3.258, 17.949], [10.414, 2.823, 21.745], [8.52, 0.28, 17.801], [10.332, 8.268, 19.688], [3.642, 2.837, 19.576], [8.706, 9.482, 19.466], [5.164, 1.412, 22.224], [3.414, 8.074, 21.74], [1.663, 5.221, 23.75], [5.163, 5.221, 23.752], [5.21, 5.464, 18.657], [1.663, 1.411, 22.227], [8.665, 2.78, 23.7], [3.557, 7.16, 14.453], [10.43, 0.917, 18.423], [8.66, 5.221, 23.753], [6.912, 5.547, 21.937], [1.637, 6.84, 20.038], [6.917, 8.076, 21.739], [1.663, 8.029, 23.694], [6.916, 0.299, 21.937], [1.664, 10.47, 23.752], [3.322, 8.2, 19.516], [10.412, 4.075, 23.329], [2.853, 9.17, 17.576], [5.133, 6.981, 20.094], [8.621, 6.966, 20.079], [8.665, 1.412, 22.228], [10.411, 5.547, 21.939], [1.839, 2.951, 16.054], [3.081, 6.189, 12.983], [6.864, 9.439, 17.709], [4.84, 10.289, 15.968], [6.672, 1.298, 18.099], [5.319, 0.067, 17.84], [8.773, 2.115, 13.989], [3.681, 3.286, 15.864], [9.557, 9.54, 16.619], [5.159, 3.36, 17.941], [1.842, 2.679, 14.163], [4.998, 0.088, 13.365], [2.412, 0.334, 14.086], [1.548, 5.982, 16.426], [8.554, 3.247, 15.507], [9.96, 5.8, 11.348], [3.553, 6.869, 17.983], [0.032, 5.596, 14.935], [8.555, 5.197, 16.241], [3.695, 1.178, 18.229], [6.73, 6.175, 14.66], [10.378, 7.032, 18.126], [8.377, 0.412, 13.517]]}, "structure_after_r2SCAN": {"cell_angstrom": [10.5, 10.5, 29.0], "elements": "O O O O O O Si O O O O O Si Si O O Si O O Si O O Si Si O O O Si O Si Si O O O O O Si O O O Si O O Si Si Si O Si Si Si Si Si O O Si Si O O O O O Si O O Si O O O O O O O Hf O Hf Hf O Hf Hf Hf O Hf O O O O O O O Hf Hf O Hf Hf O O O O Hf O O O Hf O O O O Hf O O O O O Hf O O O Hf Hf Hf O Hf O O O Hf Hf O O O O O O O O O O Hf Hf O O O Hf O Ti Ti O O O Ti O O O O O O Pm O Ti O O Ti O O Pm O Ti", "tags": "11011101000011110100001111110101011001101010001011111001111110011000000121112121222212212121211121221121211211122111211112222122112212222121112211111111111111111111111", "positions_angstrom": [[8.133, 3.94, 11.282], [6.158, 8.432, 14.609], [5.738, 10.232, 6.359], [2.756, 7.715, 11.656], [2.813, 3.853, 11.588], [4.568, 2.44, 12.625], [6.43, 6.566, 7.587], [0.234, 8.362, 11.612], [1.25, 0.537, 7.472], [0.655, 1.933, 5.351], [3.642, 8.702, 6.797], [6.142, 5.999, 9.109], [4.996, 3.631, 15.835], [5.062, 6.716, 10.086], [10.04, 1.363, 9.166], [6.839, 1.608, 11.624], [0.728, 7.141, 7.988], [2.273, 1.773, 9.489], [9.621, 7.134, 5.441], [8.644, 1.46, 8.326], [10.139, 5.967, 7.745], [3.02, 0.403, 5.679], [4.46, 3.973, 11.804], [9.49, 7.341, 11.324], [8.185, 7.279, 12.431], [7.63, 2.424, 9.197], [4.477, 0.566, 10.739], [1.648, 2.835, 12.166], [0.461, 9.756, 5.246], [7.353, 8.33, 11.416], [0.999, 1.764, 8.508], [4.271, 5.663, 11.0], [2.16, 6.698, 7.335], [1.083, 7.394, 9.522], [6.395, 3.307, 15.047], [4.944, 6.432, 6.872], [1.363, 0.512, 5.855], [5.595, 3.595, 10.636], [8.482, 8.069, 10.229], [7.773, 0.113, 8.1], [3.249, 0.451, 9.67], [8.379, 9.39, 5.929], [9.437, 4.792, 13.405], [7.14, 9.61, 6.986], [4.124, 10.233, 6.736], [3.674, 7.267, 7.508], [7.454, 9.775, 12.081], [10.28, 2.947, 6.336], [1.625, 8.355, 10.708], [10.493, 9.106, 14.79], [5.912, 9.985, 14.71], [7.076, 2.92, 10.627], [0.242, 3.334, 11.493], [0.056, 8.493, 7.392], [9.87, 8.713, 5.94], [5.304, 1.14, 12.002], [1.561, 5.821, 13.332], [10.086, 7.531, 14.576], [4.733, 4.934, 13.14], [2.001, 1.275, 12.105], [4.982, 5.27, 15.986], [9.252, 5.818, 6.389], [8.962, 2.128, 6.874], [5.862, 7.802, 11.039], [9.584, 4.419, 11.822], [9.746, 4.379, 5.745], [3.961, 7.389, 9.103], [6.796, 8.162, 7.65], [7.65, 5.815, 6.794], [4.055, 0.388, 8.23], [0.745, 3.134, 7.652], [2.261, 9.703, 10.041], [4.982, 6.752, 21.67], [7.117, 4.612, 18.29], [1.583, 0.445, 17.747], [8.436, 5.897, 17.596], [4.981, 2.868, 23.143], [6.728, 8.392, 18.943], [3.231, 4.164, 22.773], [2.884, 7.817, 15.721], [1.482, 2.869, 23.146], [6.732, 9.415, 22.771], [10.232, 0.385, 21.385], [6.731, 2.914, 21.189], [0.115, 4.316, 15.682], [4.984, 8.12, 23.141], [4.981, 10.56, 23.195], [8.693, 2.348, 16.347], [3.229, 2.913, 21.188], [1.209, 5.532, 17.827], [3.231, 9.415, 22.771], [4.854, 9.519, 18.999], [6.729, 4.164, 22.773], [10.241, 2.727, 19.046], [5.007, 4.193, 19.693], [3.062, 4.993, 18.449], [3.231, 0.386, 21.381], [1.403, 1.315, 15.818], [8.479, 6.75, 21.671], [10.235, 8.165, 21.185], [1.334, 9.498, 19.224], [8.429, 2.094, 19.572], [10.232, 9.412, 22.772], [1.564, 1.828, 19.554], [3.232, 5.637, 21.384], [9.948, 4.635, 18.46], [4.99, 1.609, 19.539], [1.481, 6.75, 21.669], [7.389, 0.232, 14.888], [9.83, 10.103, 13.651], [6.702, 6.993, 17.515], [8.482, 8.119, 23.142], [8.481, 10.561, 23.2], [6.561, 2.911, 19.102], [1.642, 9.184, 14.676], [1.54, 3.358, 17.599], [10.232, 2.912, 21.191], [8.396, 0.32, 17.064], [10.163, 8.318, 19.11], [3.4, 2.997, 18.994], [8.589, 9.531, 18.797], [4.982, 1.501, 21.67], [3.232, 8.164, 21.186], [1.481, 5.31, 23.196], [4.981, 5.31, 23.198], [5.073, 5.554, 18.12], [1.481, 1.5, 21.673], [8.483, 2.87, 23.146], [3.906, 7.19, 14.096], [10.161, 1.054, 17.96], [8.478, 5.31, 23.199], [6.73, 5.636, 21.383], [1.49, 6.898, 19.422], [6.735, 8.165, 21.186], [1.481, 8.119, 23.14], [6.734, 0.388, 21.383], [1.482, 10.56, 23.198], [3.189, 8.297, 18.999], [10.23, 4.164, 22.775], [2.563, 9.246, 17.16], [5.012, 7.047, 19.575], [8.439, 7.038, 19.515], [8.483, 1.502, 21.674], [10.229, 5.637, 21.385], [1.605, 3.099, 15.674], [3.22, 6.273, 12.7], [6.647, 9.618, 17.287], [4.763, 10.52, 15.743], [6.688, 1.441, 17.658], [5.174, 0.391, 17.738], [8.679, 2.235, 13.603], [3.576, 2.992, 15.349], [9.876, 9.651, 16.193], [4.988, 3.318, 17.453], [1.55, 3.028, 13.796], [5.213, 0.092, 13.27], [2.91, 0.898, 14.102], [1.682, 6.285, 15.973], [8.33, 3.428, 15.053], [9.948, 5.825, 11.071], [3.826, 7.2, 17.391], [0.181, 5.795, 14.492], [8.142, 5.334, 15.659], [3.4, 1.243, 17.753], [6.309, 6.266, 14.417], [10.177, 7.053, 17.539], [8.348, 0.505, 13.273]]}, "notes_on_the_results": {"known_limit": "Where our DFT code holds a lanthanide's 4f shell in the core, it uses pslibrary's PAW files with an added f projector. That projector was set by agreement with VASP, so a repeat in VASP isn't wholly independent. "}, "run_times": ["melt and quench of 2 cells with the learned potential PET-MAD, 64 runs (167 atoms): 2,032 to 8,424 s each on 4 vCPUs (AMD EPYC, Intel Xeon).", "r²SCAN relaxation in our DFT code, 128 runs (167 atoms): 123 to 1,285 s each on 16 vCPUs (AMD EPYC, Intel Xeon).", "HSE06 single point in our DFT code, 4 runs (167 atoms): 502 to 1,219 s each on 16 vCPUs (AMD EPYC, Intel Xeon)."]}